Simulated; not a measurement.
{"formula": "BaS", "space_group": "Fm-3m", "property": "self-trapping of a carrier as a small polaron", "of": {"carrier": "electron"}, "method": {"name": "r²SCAN+rVV10 supercell at one k-point, searched from several distortions in PBEsol, with the carrier's self-interaction avoided by taking its energy from an orbital of the distorted, neutral cell and its forces from a run with a twentieth of it", "program": "VASP 6.6.1, with our DFT code for the permittivities", "known_error": "In 34 cases in oxides and halides, of which only three were free holes, it agreed with measurement on whether a carrier traps itself."}, "notes": ["A starting distortion around a single atom was calculated for Ba, and for no other element.", "The remaining notes are on the crystal's structure and ground state.", "The gap in r²SCAN+rVV10 is typically 20 to 30% too narrow, by our tests."], "structure": {"cell": {"a": 6.392}, "sites": [["Ba", "4a", 0, 0, 0], ["S", "4b", 0.5, 0.5, 0.5]], "relaxed_in": "r²SCAN+rVV10", "starting_structure": "a measured one from the Crystallography Open Database"}, "values": {"trapping_energy_eV": 0.0}, "ground_state": {"method": "r²SCAN+rVV10", "program": "our DFT code", "energy_above_hull_meV_per_atom": 0, "magnetic_order": "none"}, "notes_on_the_results": {"notes": ["The supercell has 54 atoms, and its images lie 13.6 Å apart. In that cell, at one mean-value k-point, away from Γ, VASP relaxed one starting distortion with PBEsol, in which it never bound the electron, and then that one with r²SCAN+rVV10. In r²SCAN+rVV10, at that k-point, the undistorted cell's lowest empty orbital is 92% on Ba and 8% on S, counting only what lies within spheres about the atoms, which would miss much of it if it is s-like.", "No self-trapped electron was found. From the likeliest starting structure it spread too far to count as localised in both functionals, even when the forces that it exerts on the atoms were artificially increased. So the trapping energy is given as 0. A large polaron, wider than the cell, isn't ruled out."]}, "run_times": {"this_property": ["Our DFT code, r²SCAN single point, 2 runs (2 atoms): 4 s (5×5×5 k-mesh) and 4 s (8×8×8 k-mesh) on 4 vCPUs (AMD EPYC).", "Our DFT code, r²SCAN single point with band energies, 3 runs (2 atoms, 5×5×5 k-mesh): from 3 s (bands at 6 k-points) to 5 s (bands at 47 k-points) on 4 vCPUs (AMD EPYC), summing to 12 s.", "Our DFT code, r²SCAN DFPT Γ-point phonons, permittivity and Born charges with their ground state (2 atoms, 6×6×6 k-mesh, further k-points of its own for the field's response): 11 s on 4 vCPUs (Intel Xeon)."]}}